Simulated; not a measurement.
{"formula": "Ba3CuSn3", "space_group": "C2/m", "property": "electric field gradients and quadrupole couplings", "method": {"name": "r²SCAN", "program": "dft", "known_error": "In our tests on 74 crystals, 83 quadrupole couplings of various elements lay typically 10% from the measured ones, and within 25% four times in five, though small ones can be far off."}, "notes": ["The gradients are for atoms at rest. Vzz is the tensor's principal value of largest size. A coupling is the size of eQVzz/h, for the isotope's tabulated quadrupole moment Q (Stone, IAEA, INDC(NDS)-0833, 2021). A site's number counts its element's sites in the structure's order.", "Spin–orbit coupling is left out, which can move the gradients at and beside Sn. In our tests it moved some heavy elements' by next to nothing, and Bi's in Bi₂Se₃ by over half."], "caution": "Some of these results are doubtful; see the notes after them.", "values": {"sites": {"Ba1": {"Vzz_1e21_V_per_m2": -5.16, "asymmetry": 0.53, "isotope": "137Ba", "quadrupole_coupling_size_MHz": 29.5, "highest_NQR_line_MHz": 15.4}, "Ba2": {"Vzz_1e21_V_per_m2": -3.2, "asymmetry": 0.01, "isotope": "137Ba", "quadrupole_coupling_size_MHz": 18.3, "highest_NQR_line_MHz": 9.13}, "Ba3": {"Vzz_1e21_V_per_m2": -3.23, "asymmetry": 0.45, "isotope": "137Ba", "quadrupole_coupling_size_MHz": 18.5, "highest_NQR_line_MHz": 9.54}, "Cu": {"Vzz_1e21_V_per_m2": 6.56, "asymmetry": 0.11, "Vzz_axis": "at 87° to its shortest bond (to Sn)", "isotope": "63Cu", "quadrupole_coupling_size_MHz": 34.9, "highest_NQR_line_MHz": 17.5}, "Sn1": {"Vzz_1e21_V_per_m2": 5.57, "asymmetry": 0.38}, "Sn2": {"Vzz_1e21_V_per_m2": 17.8, "asymmetry": 0.32}, "Sn3": {"Vzz_1e21_V_per_m2": -16.4, "asymmetry": 0.84}}}, "structure": {"cell": {"a": 12.744, "b": 4.938, "c": 16.751, "beta": 109.19}, "sites": [["Ba", "4i", 0.0493, 0, 0.2738], ["Ba", "4i", 0.1727, 0, 0.5809], ["Ba", "4i", 0.3126, 0, 0.8982], ["Cu", "4i", 0.4165, 0, 0.1286], ["Sn", "4i", 0.0593, 0, 0.9406], ["Sn", "4i", 0.3431, 0, 0.2653], ["Sn", "4i", 0.4624, 0, 0.5753]], "relaxed_in": "r²SCAN", "starting_structure": "a guess, made by putting other elements into a known structure and scaling its cell"}, "ground_state": {"method": "r²SCAN", "program": "dft", "energy_above_hull_meV_per_atom": 91, "magnetic_order": "none"}, "notes_on_the_results": {"notes": ["By Löwdin's projections, Cu's d orbitals hold 9.78 electrons, and dxy + dx²−y² − (dxz + dyz)/2 − dz² is −0.03, with z along the axis of Vzz. These counts move charge from anions to cations, so they compare only between sites with like neighbours, and to about 0.03 electron. A positive imbalance makes Vzz more positive, but uneven p orbitals, which aren't counted, often outweigh it.", "At Ba1, Ba2, Ba3, Sn1, Sn2 and Sn3, a coarser mesh of k-points may change the gradient by up to a quarter, or by 0.04 × 10²¹ V/m² where it is small.", "Where the asymmetry is near 1, Vzz's sign and axis say little.", "The remaining notes are on the crystal's structure and ground state.", "The crystal's relaxation moved far from the starting structure."]}, "run_times": {"this_property": ["r²SCAN single point with electric field gradients, 2 runs (14 atoms): 12 s (200 k-points) and 45 s (432 k-points) on 16 vCPUs.", "r²SCAN single point (14 atoms, 200 k-points): 47 s on 16 vCPUs (Intel Xeon).", "Together these used 28 vCPU-minutes."]}}